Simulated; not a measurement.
{"series": "Br atoms through openings in monolayer 1H-WSe₂", "what_changes": "the opening", "about": "These values are gathered from the members' own records, and the series may have further members that aren't given here. A pair of members is compared in the methods that have both. The methods disagree on it if two put it in opposite orders, each by more than any stated margin, and it's otherwise too close to tell if one is within that margin. Signs are counted likewise. A percentage is null where the mean size is within the margin. Agreement between methods doesn't show that they're right.", "quantities": [{"quantity": "the barrier for one neutral atom to pass through, from where it lands on the upper face (0 where it falls into the opening; a low one can hide a deep trap, as it leaves out the energy to get away), in eV", "methods_and_checks": ["Plane-wave PAW DFT in VASP 6.6.1, on a neutral, free-standing sheet. r²SCAN+rVV10 (in TaS₂ and NbS₂, rev-vdW-DF2) relaxed the minima and paths, which the learned potential PET-MAD-S 1.6 proposed, and the other functionals are single points at its structures. Energies are static, with no zero-point terms. This kind missed its only measured barrier: r²SCAN+rVV10 gives 4.2 eV for H through flat graphene, four times the 1.0 eV that one lab infers for it (Sun et al., arXiv:1912.09220), perhaps of another process. H's binding to graphene is within 3% of a value inferred from its lifetime on graphite, and Si's bond in graphene's vacancy within 4% of its imaged length. Six of seven observed sites or moments are right. The exception is H on h-BN, which is seen on B in a thin film, and here rests unbonded. Nothing is checked for the chalcogenides, or for a barrier at a defect. The search can miss a lower path or minimum. Two random cases that were searched again, harder and from another seed, gave the same within 1 meV, which is too few to say how often. The cell's size is still untested for atoms. The other functionals are at the main one's lattice constant, so part of their spread is strain. In graphene and h-BN, RPBE gains about 0.8 eV for each Å by which the sheet's bonds lengthen in all, which can be most of a low barrier, and rev-vdW-DF2 a third of that. "], "members": [{"member": "no defect", "note": "In r²SCAN+rVV10 the top lies 7.0 eV over the free atom, so a landed atom leaves the sheet more easily than it passes, unless leaving has as high a barrier, which wasn't calculated.", "r²SCAN+rVV10": 7.82, "HSE06+D3(BJ)": 7.41, "rev-vdW-DF2": 7.53, "RPBE+D3(0)": 8.07}, {"member": "one Se vacancy in the upper face", "note": "In r²SCAN+rVV10 the top lies 5.0 eV over the free atom, so a landed atom leaves the sheet more easily than it passes, unless leaving has as high a barrier, which wasn't calculated. From above the atom first stopped at a height of 1.9 Å, but a way with no hump of over 0.1 eV leads on from there to a minimum that is 0.13 eV lower, in r²SCAN+rVV10 on the quicker settings. So that minimum is taken as the landing. Another proposed path gave no reliable top, and could be lower.", "r²SCAN+rVV10": 7.42, "HSE06+D3(BJ)": 7.69, "rev-vdW-DF2": 6.94, "RPBE+D3(0)": 7.02}, {"member": "two Se vacancies, one in each face and as close as they can be", "note": "In r²SCAN+rVV10 the top lies 0.5 eV over the free atom, so a landed atom leaves the sheet more easily than it passes, unless leaving has as high a barrier, which wasn't calculated. The top of the path lies at 0.45 eV from the free guest in r²SCAN+rVV10's final single points on the coarser mesh, but at 0.22 on the quicker settings, so either the softer datasets matter that much, or one of those runs is in another state.", "r²SCAN+rVV10": 3.14, "HSE06+D3(BJ)": 2.88, "rev-vdW-DF2": 3.1, "RPBE+D3(0)": 3.31}], "agreement": {"margin": 0.1, "all methods": {"on_each_member's_sign": {"agree": 3, "disagree": 0}, "on_each_pair's_order": {"agree": 2, "disagree": 1}}, "HSE06+D3(BJ) against r²SCAN+rVV10": {"on_each_member's_sign": {"agree": 3, "disagree": 0}, "on_each_pair's_order": {"agree": 2, "disagree": 1}, "mean_difference": -0.133, "mean_absolute_difference_as_percent_of_the_mean_size": 5.1, "mean_absolute_difference_in_changes_between_members_as_percent_of_their_mean_size": 14.5}, "rev-vdW-DF2 against r²SCAN+rVV10": {"on_each_member's_sign": {"agree": 3, "disagree": 0}, "on_each_pair's_order": {"agree": 3, "disagree": 0}, "mean_difference": -0.27, "mean_absolute_difference_as_percent_of_the_mean_size": 4.4, "mean_absolute_difference_in_changes_between_members_as_percent_of_their_mean_size": 9.4}, "RPBE+D3(0) against r²SCAN+rVV10": {"on_each_member's_sign": {"agree": 3, "disagree": 0}, "on_each_pair's_order": {"agree": 3, "disagree": 0}, "mean_difference": 0.00667, "mean_absolute_difference_as_percent_of_the_mean_size": 4.5, "mean_absolute_difference_in_changes_between_members_as_percent_of_their_mean_size": 13.9}}}, {"quantity": "the atom's binding energy in the deepest minimum that was found at the opening with the sheet's atoms in their places, from the free atom (positive where it binds), in eV", "methods_and_checks": ["Plane-wave PAW DFT in VASP 6.6.1, on a neutral, free-standing sheet. r²SCAN+rVV10 (in TaS₂ and NbS₂, rev-vdW-DF2) relaxed the minima and paths, which the learned potential PET-MAD-S 1.6 proposed, and the other functionals are single points at its structures. Energies are static, with no zero-point terms. This kind missed its only measured barrier: r²SCAN+rVV10 gives 4.2 eV for H through flat graphene, four times the 1.0 eV that one lab infers for it (Sun et al., arXiv:1912.09220), perhaps of another process. H's binding to graphene is within 3% of a value inferred from its lifetime on graphite, and Si's bond in graphene's vacancy within 4% of its imaged length. Six of seven observed sites or moments are right. The exception is H on h-BN, which is seen on B in a thin film, and here rests unbonded. Nothing is checked for the chalcogenides, or for a barrier at a defect. The search can miss a lower path or minimum. Two random cases that were searched again, harder and from another seed, gave the same within 1 meV, which is too few to say how often. The cell's size is still untested for atoms. The other functionals are at the main one's lattice constant, so part of their spread is strain. In graphene and h-BN, RPBE gains about 0.8 eV for each Å by which the sheet's bonds lengthen in all, which can be most of a low barrier, and rev-vdW-DF2 a third of that. "], "members": [{"member": "no defect", "r²SCAN+rVV10": 0.82, "HSE06+D3(BJ)": 0.85, "rev-vdW-DF2": 0.97, "RPBE+D3(0)": 0.89}, {"member": "one Se vacancy in the upper face", "note": "Another proposed path gave no reliable top, and could be lower.", "r²SCAN+rVV10": 2.46, "HSE06+D3(BJ)": 2.9, "rev-vdW-DF2": 2.44, "RPBE+D3(0)": 2.05}, {"member": "two Se vacancies, one in each face and as close as they can be", "note": "The top of the path lies at 0.45 eV from the free guest in r²SCAN+rVV10's final single points on the coarser mesh, but at 0.22 on the quicker settings, so either the softer datasets matter that much, or one of those runs is in another state.", "r²SCAN+rVV10": 2.63, "HSE06+D3(BJ)": 3.1, "rev-vdW-DF2": 2.59, "RPBE+D3(0)": 2.18}], "agreement": {"margin": 0.1, "all methods": {"on_each_member's_sign": {"agree": 3, "disagree": 0}, "on_each_pair's_order": {"agree": 3, "disagree": 0}}, "HSE06+D3(BJ) against r²SCAN+rVV10": {"on_each_member's_sign": {"agree": 3, "disagree": 0}, "on_each_pair's_order": {"agree": 3, "disagree": 0}, "mean_difference": 0.313, "mean_absolute_difference_as_percent_of_the_mean_size": 15.9, "mean_absolute_difference_in_changes_between_members_as_percent_of_their_mean_size": 24.3}, "rev-vdW-DF2 against r²SCAN+rVV10": {"on_each_member's_sign": {"agree": 3, "disagree": 0}, "on_each_pair's_order": {"agree": 3, "disagree": 0}, "mean_difference": 0.03, "mean_absolute_difference_as_percent_of_the_mean_size": 3.6, "mean_absolute_difference_in_changes_between_members_as_percent_of_their_mean_size": 10.5}, "RPBE+D3(0) against r²SCAN+rVV10": {"on_each_member's_sign": {"agree": 3, "disagree": 0}, "on_each_pair's_order": {"agree": 3, "disagree": 0}, "mean_difference": -0.263, "mean_absolute_difference_as_percent_of_the_mean_size": 15.7, "mean_absolute_difference_in_changes_between_members_as_percent_of_their_mean_size": 28.7}}}]}